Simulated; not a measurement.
{"formula": "Y2Ga9Al", "space_group": "P4/mmm", "property": "orbital make-up of the electronic states", "method": {"name": "r²SCAN, with Löwdin's projections of the states", "program": "our DFT code", "known_error": "In our tests on 61 crystals, our DFT code and VASP agreed within 0.05 eV on a centre and 1 point on a share nine times in ten, but another choice of orbitals often changes a share by 10 to 60% of itself, and typically moves a centre by 0.1 eV, or by 0.3 for an early metal's d and 0.7 for a metal's p."}, "notes": ["Our DFT code projects the states on free atoms' orbitals, made orthogonal by Löwdin's method, and our own script averages over energy, so counts and shares are approximate.", "A shell's centre is the mean energy of the middle 80% of its filled states, over all its element's atoms, and its marks are the means around their 10% and 90% points. Its count includes its share of the bonds, so a formally empty shell has one too.", "Energies are from the Fermi level, and states are counted down to −17 eV. A shell may have gaps between its marks, so its centre is a mean and needn't be a level. Weight in a distant band can pull a mark far out, and the centre too.", "Densities of states are of both spins, and are converged to about 5%, except beside narrow peaks and in dips. Those at the Fermi level are averaged over about 0.1 eV, so beside a steep edge they take in its tail.", "The rest of the states lies in shells that aren't named, such as most elements' outer s, or in no orbital, as between the atoms. Most metals' empty p shells aren't projected on, so their neighbours' counts and shares take in part of that weight.", "The d shell of Y is wide enough to take in part of the neighbours' states, so its weight in the filled states and at the Fermi level can be too high."], "values": {"filled_shells": {"Y 4d": {"electrons_per_atom": 2.4, "centre_eV": -2.78, "lower_mark_eV": -6.8, "upper_mark_eV": -0.6}, "Ga 4s": {"electrons_per_atom": 1.1, "centre_eV": -5.89, "lower_mark_eV": -9.8, "upper_mark_eV": -1.6}, "Ga 4p": {"electrons_per_atom": 1.9, "centre_eV": -3.76, "lower_mark_eV": -8.7, "upper_mark_eV": -0.8}, "Al 3p": {"electrons_per_atom": 1.8, "centre_eV": -5.42, "lower_mark_eV": -10.0, "upper_mark_eV": -1.3}}, "states_at_the_fermi_level_per_eV_per_atom": 0.38, "mean_states_per_eV_per_atom_in_ranges_from_the_fermi_level": {"−1.5 to 0 eV": 0.37, "−0.3 to 0 eV": 0.38, "0 to 0.3 eV": 0.38, "0 to 1.5 eV": 0.43}, "shares_at_the_fermi_level_percent": {"Ga 4p": 53, "Ga 4s": 20, "Y 4d": 19, "Al 3p": 3, "the rest": 5}, "states_at_the_fermi_level_per_eV_per_atom_of_its_element": {"Y 4d": 0.42, "Ga 4s": 0.1, "Ga 4p": 0.27, "Al 3p": 0.12}}, "structure": {"cell": {"a": 4.249, "c": 12.348}, "sites": [["Y", "2g", 0, 0, 0.3251], ["Ga", "1c", 0.5, 0.5, 0], ["Ga", "2e", 0, 0.5, 0.5], ["Ga", "2h", 0.5, 0.5, 0.3409], ["Ga", "4i", 0, 0.5, 0.1462], ["Al", "1a", 0, 0, 0]], "relaxed_in": "r²SCAN", "starting_structure": "a calculated one from the Alexandria database"}, "ground_state": {"method": "r²SCAN", "program": "our DFT code", "energy_above_hull_meV_per_atom": 103, "magnetic_order": "none"}, "notes_on_the_results": {"notes": ["Within 1.5 eV of the Fermi level the density of states, per eV and atom and averaged over about 0.1 eV, is highest (0.51) at −1.30 eV. Within 1.5 eV of the Fermi level it is lowest (0.24) at −0.50 eV."]}, "run_times": {"this_property": ["Our DFT code, r²SCAN single point with density of states (12 atoms, 243 k-points, 1,536-point k-mesh for the density of states): 23 s on 16 vCPUs (AMD EPYC)."]}}